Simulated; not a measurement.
{"formula": "C13H14O7", "space_group": "C2/c", "property": "spin–orbit splittings at the band edges", "method": {"name": "r²SCAN with spin–orbit coupling", "program": "dft", "known_error": "In our tests on 11 semiconductors with no atom heavier than tellurium, r²SCAN's split-off energies were typically 5% under the measured ones (in Carrier and Wei, arXiv:cond-mat/0403409), while its gaps are usually too narrow, and its spin splittings have had only one test against measurement (Sakano et al., arXiv:1205.3005)."}, "notes": ["The bands, and so the gap, were made self-consistent with spin–orbit coupling, with no atom moved.", "The crystal has an inversion, which with time reversal keeps every level twofold, so no band's spins are split.", "Coordinates of k are in the reciprocal axes of the conventional cell.", "The remaining notes are on the crystal's structure and ground state.", "In a crystal of molecules, the gap in r²SCAN+rVV10 was typically 35 to 45% narrower than by G₀W₀ in our tests."], "values": {"r²SCAN_gap_without_the_coupling_eV": 2.73, "r²SCAN_gap_with_the_coupling_eV": 2.73, "valence_top_at": "near k = (0.08, 0, 0.29)", "conduction_bottom_at": "near k = (0, 0.25, 0)", "valence_spin_splitting_meV": 0, "valence_spin_splitting_coefficient_α_eV_Å": 0, "conduction_spin_splitting_meV": 0, "conduction_spin_splitting_coefficient_α_eV_Å": 0}, "structure": {"cell": {"a": 14.494, "b": 7.643, "c": 10.748, "beta": 98.6}, "sites": [["C", "4e", 0, 0.0751, 0.25], ["C", "8f", 0.035, 0.1911, 0.8869], ["C", "8f", 0.0527, 0.0163, 0.8563], ["C", "8f", 0.0859, 0.2755, 0.9872], ["C", "8f", 0.1216, 0.0747, 0.4399], ["C", "8f", 0.158, 0.1857, 0.0629], ["C", "8f", 0.175, 0.0105, 0.0397], ["H", "8f", 0.0234, 0.2594, 0.6658], ["H", "8f", 0.0687, 0.408, 0.0109], ["H", "8f", 0.0866, 0.286, 0.3563], ["H", "8f", 0.1659, 0.3562, 0.5843], ["H", "8f", 0.1939, 0.3929, 0.1636], ["H", "8f", 0.2105, 0.3414, 0.726], ["H", "8f", 0.2294, 0.0603, 0.5993], ["O", "4e", 0, 0.242, 0.25], ["O", "8f", 0.1371, 0.2471, 0.4248], ["O", "8f", 0.1671, 0.4102, 0.6666], ["O", "8f", 0.2098, 0.2641, 0.1609]], "relaxed_in": "r²SCAN+rVV10", "starting_structure": "a measured one from the Crystallography Open Database"}, "ground_state": {"method": "r²SCAN+rVV10", "program": "dft", "energy_above_hull_meV_per_atom": 173, "magnetic_order": "none"}, "notes_on_the_results": {"notes": ["Without the coupling, neither edge is a threefold level that lies clear of the other bands, so no split-off energy is given.", "The remaining notes are on the crystal's structure and ground state.", "Its volume ends 8% smaller than in the measured structure from which it began. The calculation leaves out thermal and zero-point expansion."]}, "run_times": {"this_property": ["r²SCAN single point, 2 runs (68 atoms): 4 s (18 k-points) and 20 s (72 k-points) on 16 vCPUs.", "r²SCAN single point with band energies, 2 runs (68 atoms, 18 k-points): 9 s (bands at 45 k-points) and 11 s (bands at 24 k-points) on 16 vCPUs (AMD EPYC).", "r²SCAN+SOC single point with band energies (68 atoms, 18 k-points, with a search for the band edges over many further k-points): 15 s on 16 vCPUs (AMD EPYC).", "Together these used 16 vCPU-minutes."]}}